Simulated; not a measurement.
{"formula": "NiIr2", "space_group": "Immm", "property": "electron–phonon coupling and superconductivity", "method": {"name": "Harmonic phonons and their coupling to the electrons by linear response in PBEsol, with spin–orbit coupling, and then the isotropic Eliashberg equations, with an assumed μ* of 0.13, the conventional value (arXiv:cond-mat/9604124), which we take at the phonons' root mean square energy", "program": "dft", "known_error": "In our tests on 11 heavy superconductors it gave 0.4 to 3.4 times the measured transition temperatures, and typically 0.8 times."}, "notes": ["The mesh of phonons stands for a supercell 11 Å wide. The electrons' smearing of 0.4 eV, with which the phonons were calculated, can hide a weak charge-density wave. For the sums over the Fermi surface, the phonons and their coupling were interpolated onto a much denser mesh.", "With an eighth of the points on the mesh for the Fermi surface, λ comes out within 1%. The full mesh's density of states is within 3% of the converged one. The phonons' own mesh wasn't refined. At q = (0, 0.5, 0.5) and q = (0.5, 0.5, 0) in the reciprocal axes of the cell that is given, where a distortion would double the primitive cell, the phonons are merely interpolated, so an instability there could be missed.", "A transition temperature of zero means that none was found down to 0.1 K.", "It's in PBEsol since we don't run r²SCAN's linear response with spin–orbit coupling."], "caution": "Some of these results are doubtful; see the notes after them.", "values": {"electron_phonon_coupling_lambda": 0.34, "lambda_by_the_element_that_moves": {"Ni": 0.09, "Ir": 0.25}, "three_lowest_branches_share_of_lambda_percent": 41, "most_strongly_coupled_share_of_the_zone_that_gives_half_of_lambda_percent": 43, "superconducting_temperature_K": 0.0, "superconducting_temperature_at_other_mu_star_K": {"0.10": 0.29, "0.16": 0}, "superconducting_temperature_anisotropic_K": 0.0, "sommerfeld_coefficient_with_phonon_enhancement_mJ_per_K2_per_mol_of_formula_units": 9.6, "states_of_both_spins_at_fermi_level_per_eV_per_atom": 1.02, "plasma_energy_eV": 5.7, "root_mean_square_fermi_speed_1e6_m_per_s": 0.4, "coupling_weighted_logarithmic_mean_phonon_energy_meV": 19, "coupling_weighted_root_mean_square_phonon_energy_meV": 20, "lambda_times_mean_square_phonon_energy_meV2": 140, "phonon_energy_below_which_half_of_lambda_lies_meV": 19, "highest_phonon_energy_meV": 31}, "structure": {"cell": {"a": 2.703, "b": 3.687, "c": 7.849}, "sites": [["Ni", "2a", 0, 0, 0], ["Ir", "4i", 0, 0, 0.3348]], "relaxed_in": "r²SCAN", "starting_structure": "a calculated one, made by putting other elements into a structure from the Materials Project or the Crystallography Open Database and relaxing it with the learned potential PET-OMat"}, "ground_state": {"method": "r²SCAN", "program": "dft", "energy_above_hull_meV_per_atom": 7, "magnetic_order": "none"}, "notes_on_the_results": {"notes": ["The values aren't for the structure given, but for the one to which it relaxes again in PBEsol without spin–orbit coupling, where its volume is 1.1% smaller."]}, "run_times": {"this_property": ["PBEsol single point (3 atoms, 240 k-points): 5 s on 4 vCPUs (Intel Xeon).", "PBEsol relaxation (3 atoms, 960 k-points, 5 steps): 8 s on 4 vCPUs (Intel Xeon).", "PBEsol relaxation (3 atoms, 6,000 k-points, 6 steps): 10 s on 16 vCPUs (AMD EPYC).", "PBEsol+SOC DFPT electron–phonon coupling with its ground state, Boltzmann resistivity and Eliashberg equations (3 atoms, 972 k-points, 36-point q-mesh, 18,432-point fine k- and q-mesh): 65 min on 60 vCPUs (Intel Xeon).", "Together these used 65 vCPU-hours."]}}